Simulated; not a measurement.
{"formula": "Sr2NiReO6", "space_group": "I4/m", "property": "effective masses", "method": {"name": "HSE06 without spin–orbit coupling or phonons, as the bare bands' conductivity masses, averaged over each edge's carriers at 300 K", "program": "dft"}, "notes": ["Spin–orbit coupling on its heavy atoms can change the masses markedly.", "Coordinates of k are in the reciprocal axes of the conventional cell.", "The remaining notes are on the crystal's structure and ground state.", "The magnetic orders were compared without spin–orbit coupling, which is strong on Re, and can change which is lowest.", "r²SCAN+U can choose the wrong magnetic order, or give one to a crystal that really has none."], "caution": "Some of these results are doubtful; see the notes after them.", "structure": {"cell": {"a": 5.514, "c": 8.014}, "sites": [["Sr", "4d", 0, 0.5, 0.25], ["Ni", "2a", 0, 0, 0], ["Re", "2b", 0, 0, 0.5], ["O", "4e", 0, 0, 0.2578], ["O", "8h", 0.2225, 0.2957, 0]], "relaxed_in": "r²SCAN+U (U = 2.4 eV on Ni)", "starting_structure": "a measured one from the Crystallography Open Database"}, "values": {"electron_mass_mₑ": 2.6, "electron_mass_in_the_lightest_direction_mₑ": 2.2, "electron_mass_in_the_heaviest_direction_mₑ": 3.8, "electron_density_of_states_mass_mₑ": 2.0, "effective_density_of_conduction_states_at_300_K_per_cm3": 7.1e+19, "hole_mass_mₑ": 1.6, "hole_mass_in_the_lightest_direction_mₑ": 1.3, "hole_mass_in_the_heaviest_direction_mₑ": 1.7, "hole_density_of_states_mass_mₑ": 1.0, "effective_density_of_valence_states_at_300_K_per_cm3": 2.5e+19}, "ground_state": {"method": "r²SCAN+U", "program": "dft", "energy_above_hull_meV_per_atom": 8, "magnetic_order": "ferromagnetic", "kind_of_order_is_decided_in_this_method": false}, "notes_on_the_results": {"notes": ["Electrons at 300 K, from the DFT code's levels in HSE06, without spin–orbit coupling, which isn't set up here for magnets. The sums are on a k-mesh of 1,728 points, which is filled where there are carriers. HSE06's levels were found at 1,462 distinct points, and give a gap of 0.84 eV. Of the electrons, 62% lie in one valley at the zone-boundary point k = (0, 0, 1) and 38% in two valleys near k = (0.19, 0.03, 0.01), 0.07 eV further from the gap.", "Over all their valleys, the conductivity mass is 2.22 mₑ in the ab plane and 3.85 along c, with a harmonic mean of 2.58. The density-of-states mass is 2.01 mₑ, and so the complexity factor is 0.7, which is that mass over the conductivity mass's harmonic mean in all three directions, both unrounded, to the power 3/2. Among the calculated states within 0.1 eV of the edge and the valleys within 0.2 eV, the next band of its spin lies at least 0.18 eV higher at the same wavevector.", "HSE06 can misplace one valley against another by 0.1 eV. The assured values, the least that are left with any one moved that far, though none beyond 0.2 eV is moved towards the edge, are 1.48 mₑ for the density-of-states mass and 0.5 for the complexity factor. With such a move either way, of the farther valleys too, or with none, the conductivity mass is estimated at 1.86 to 3.26 mₑ in whichever direction is then lightest, and 3.35 to 4.23 in the heaviest.", "The electrons' edge is of the majority spin. The density-of-states mass is that of one band with both spins which would hold as many carriers. The masses are averaged over any magnetic domains, with the moments held in their order, which a real crystal may have lost at 300 K.", "Holes at 300 K, from the DFT code's levels in HSE06, without spin–orbit coupling, which isn't set up here for magnets. The sums are on a k-mesh of 5,760 points, which is filled where there are carriers. HSE06's levels were found at 502 distinct points, and give a gap of 0.84 eV. The holes lie in one valley at the zone-boundary point k = (0, 0, 1).", "Over all their valleys, the conductivity mass is 1.74 mₑ in the ab plane and 1.33 along c, with a harmonic mean of 1.57. The density-of-states mass is 1.01 mₑ, and so the complexity factor is 0.5, which is that mass over the conductivity mass's harmonic mean in all three directions, both unrounded, to the power 3/2. Among the calculated states within 0.1 eV of the edge, the next band of its spin lies at least 2.68 eV lower at the same wavevector.", "The holes' edge is of the majority spin. The density-of-states mass is that of one band with both spins which would hold as many carriers. The masses are averaged over any magnetic domains, with the moments held in their order, which a real crystal may have lost at 300 K.", "HSE06 can hold up moments and open a false gap in a compound of a 4d or 5d metal that is really a metal, as many ruthenates and molybdates are.", "The remaining notes are on the crystal's structure and ground state.", "The lowest calculated mixture of competing phases rests on the fitted energy of Ni, with which that metal's compounds are usually off by 0.1 eV for each of its atoms, and seldom by over 0.3. Alloys and other metal-rich compounds of Ni are left out in r²SCAN+U, and one of them might lower the mixture.", "The magnetic order is undecided, since the lowest states are too close to rank with confidence.", "The Re ions lie on a symmetry axis and, by a rough count from the net moment, may have their d level partly filled. Uniform strains that split it led to no clearly lower state, but no run started from a Jahn–Teller distortion that alternates from ion to ion. So r²SCAN+U could have missed a gap that needs such a distortion, or an order of the orbitals or charges.", "The crystal comes out as a metal with its U, which suits insulators: a U favours moments, and an order of charges or orbitals that would open a gap can be missed."], "on_the_method": {"known_error": "We have no test on magnets or on so narrow a gap, and in our tests on 15 crystals without moments and with gaps over 1 eV, HSE06's electron masses were typically 10% from the measured ones, while holes' are less sure."}}, "run_times": {"this_property": ["HSE06 single point with band energies, 123 runs (10 atoms, 5×5×5 k-mesh, spin-polarised): from 1.8 min (bands at 9 k-points) to 15 min (bands at 17 k-points) on 16 vCPUs, summing to 9.0 h.", "PBEsol+U single point, 6 runs (10 atoms, 3×3×3 k-mesh, spin-polarised): 3 to 15 s each on 4 vCPUs (AMD EPYC), summing to 40 s.", "PBEsol+U search for the lowest filling of the orbitals (10 atoms, 3×3×3 k-mesh, spin-polarised, light settings): 56 s on 4 vCPUs (AMD EPYC).", "Together these used 144 vCPU-hours."]}}